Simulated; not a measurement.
{"what": "Decomposition of Al(dmap)Cl2 in the gas", "formula": "AlC5H12NOCl2", "abbreviations": {"dmap": "1-dimethylamino-2-propoxide, C5H12NO"}, "about": "The first step by which one uncharged molecule falls into two, in the gas, which competes with atomic layer deposition. Routes of several steps, chains of radicals, reactions between molecules and those on surfaces weren't searched, and any of them can be far faster. The molecule is a precursor, a co-reactant or a possible by-product of a cycle that deposits a conductor, and may never have been made. Formulas show which atoms are joined, and no multiple bonds.", "method": {"program": "Our DFT code, in Gaussian basis sets, with all electrons and scalar relativity (X2C), but for the values that are marked as in plane waves.", "search": "The learned potential OrbMol-v2 searched each species' shapes, conformers and spins. It also ranked the breaking of every bond outside a ring, and the usual eliminations, in which an atom or group moves through a ring of up to six to another that then leaves. It sought the saddles of up to six with low products. DFT followed the loss of each ligand from a metal, and what the potential found likeliest of the rest. Retro-ene steps, those that break two bonds of a ring, and most within one alkyl group weren't searched.", "structures": "The lowest few forms of each low spin, and the saddles, were relaxed in PBE0-D3(BJ), which also gave the harmonic vibrations. That used x2c-TZVPPall on C and H, and the energies' basis on other atoms.", "energies": "Single points on those structures, each with a search for lower electronic states, in x2c-TZVPPall (quadruple zeta from K on) with added diffuse functions, and with no counterpoise correction. Open shells are unrestricted, and so is a singlet where that lowers it. Each species has the spin that is lowest in ωB97M-V, which is the main method, and a saddle has the molecule's. ωB97M(2) is a double hybrid, which can fail badly for a partly filled d shell.", "CCSD(T)": "On restricted Hartree–Fock orbitals, in x2c-TZVPPall, plus MP2's change on going to x2c-QZVPPall with added diffuse functions. Hf to Hg instead have cc-pwCVTZ-PP and cc-pwCVQZ-PP, with core potentials. The valence is correlated, with any shells just under it. It isn't extrapolated to a complete basis.", "ωB97M-V in PySCF": "A repeat in a second code, PySCF, on the same structures, in def2-TZVPPD, which has core potentials beyond Kr and otherwise no relativity.", "plane_waves": "Four functionals that are used on metals' surfaces are shown for comparison, and enter no rate. They are PAW single points on the same structures and spins, with 10 Å or more between periodic images, and cutoffs centred on 510 or 570 eV. RPBE has no dispersion, and optB88-vdW is close kin to rev-vdW-DF2, so their agreement shows little.", "thermal_terms": "An ideal gas of rigid rotors with unscaled harmonic vibrations, in one conformer. The entropy of modes under about 100 cm⁻¹ is damped by Grimme's formula. All the methods share these terms, and the spin–orbit shift.", "charges_and_bond_orders": "Intrinsic charges come from our DFT code's own form of intrinsic atomic orbitals, and bond orders are Wiberg–Mayer indices in similar orbitals.", "rates": "A channel with a saddle has transition-state theory's rate, with no tunnelling. One without is a rough ceiling, as no path was calculated: the equilibrium constant, times the rate at which its products would rejoin at every collision of hard spheres 5 Å across. That ceiling and kT/h cap every channel. A barrier to rejoining, a change of spin or the need to line up can make the real rate lower by powers of ten. Each is then slowed to 100 Pa of N2 by Lindemann and Hinshelwood's formula, with strong collisions and harmonic states. They're forward rates alone, and an error of 10 kJ/mol changes one 8-fold at 300 °C. The shared entropies' error can be tenfold too, and isn't in the spread."}, "check_against_measurements": "A check on 9 measured activation energies (of β-hydride elimination from alkyls of B, Al and Ga, and of the decay of SiH4, Si2H6 and GeH4) missed its marks, as only 5 gave a saddle in PBE0. With ωB97M-V added for such saddles, 9 of the same cases give one, and ωB97M-V is off by a mean of 10 kJ/mol (6.3%), and most on Si2H6, whose saddle lies under its products. Its changes between like molecules are 83% off, and too few are clear for a verdict. On 36 measured main-group bond enthalpies (nearly all to H, halogens or alkyls, and none of them to Ga or In), ωB97M-V is off by a mean of 10 kJ/mol (3.1%), and passes the marks that were set beforehand. Those had too few cases like this molecule's fastest channel to check it. Against 5 measured rates of silanes' and aluminium alkyls' eliminations at high pressure, the rates were off by a mean factor of 18.1 in ωB97M-V, 19.8 in PBE0-D3(BJ) and 86.0 in r²SCAN-D4. As free-energy barriers, in ωB97M-V, 8 differences between them of over 0.2 eV (0.68 on average) were 29% off, and 100% had the right sign. So ωB97M-V missed our pass mark (tenfold, with differences under 50% off and 85% right in sign). No transition metal's rate was checked, nor the slowing at low pressure.", "searched": {"starts_of_the_molecule": 28, "channels_ranked_by_the_learned_potential": 17, "saddles_sought": 5, "saddles_that_it_found": 5}, "channels": [{"reaction": "Al(dmap)Cl2 → AlHCl2 + CH3N(CH3)CH2C(CH3)O", "how": "H moves from C to Al through a ring of 4 atoms, and the bond between that Al and O breaks", "products_less_the_molecule": {"enthalpy_at_298_K_kJ_per_mol": {"ωB97M-V": 317.1, "PBE0-D3(BJ)": 318.7, "r²SCAN-D4": 318.1, "ωB97M(2)": 318.5, "CCSD(T)": 323.9, "ωB97M-V in PySCF": 318.2}, "agreement": "They agree on its sign, and span 7 kJ/mol, or 2% of ωB97M-V's.", "the_same_in_plane_waves": {"rev-vdW-DF2": 291.0, "r²SCAN+rVV10": 323.4, "optB88-vdW": 295.2, "RPBE": 230.8}, "PBE0-D3(BJ)_entropy_at_298_K_and_1_bar_J_per_mol_K": 210}, "saddle": {"notes": "It's the lowest of 16 tries with the learned potential, refined in PBE0-D3(BJ). Only the potential's own saddle, which lies close by, was followed downhill to both sides. In ωB97M-V's enthalpy it lies below the separate products.", "over_the_molecule": {"enthalpy_at_298_K_kJ_per_mol": {"ωB97M-V": 244.5, "PBE0-D3(BJ)": 239.6, "r²SCAN-D4": 231.6, "ωB97M(2)": 250.5, "CCSD(T)": 257.3, "ωB97M-V in PySCF": 245.0}, "agreement": "They agree on its sign, and span 26 kJ/mol, or 10% of ωB97M-V's.", "the_same_in_plane_waves": {"rev-vdW-DF2": 220.6, "r²SCAN+rVV10": 232.6, "optB88-vdW": 223.2, "RPBE": 217.4}, "PBE0-D3(BJ)_entropy_at_298_K_and_1_bar_J_per_mol_K": 4}, "in_PBE0-D3(BJ)": {"imaginary_wavenumber_cm⁻¹": 437, "breaking": [{"bond": "C–H", "length_Å": 1.964, "PBE0_order": 0.17}, {"bond": "Al–O", "length_Å": 1.923, "PBE0_order": 0.36}], "forming": [{"bond": "Al–H", "length_Å": 1.664, "PBE0_order": 0.56}], "atoms_Å": "Al 0.000 0.000 0.000; C 1.282 1.792 -2.793; H 0.743 1.046 -3.375; H 2.309 1.835 -3.171; H 0.825 2.774 -2.901; C 1.337 1.358 -1.378; H -0.538 1.360 -0.794; O 1.575 0.153 -1.092; C 1.509 2.359 -0.265; H 2.555 2.694 -0.271; H 0.877 3.229 -0.428; N 1.173 1.673 0.975; C 2.357 1.193 1.687; H 2.034 0.581 2.527; H 2.962 2.029 2.055; H 2.960 0.577 1.021; C 0.343 2.495 1.850; H 0.053 1.899 2.714; H -0.560 2.792 1.317; H 0.880 3.389 2.187; Cl -0.329 -0.800 1.966; Cl -0.914 -1.481 -1.268"}}, "forward_rate_at_300_°C": {"log10_per_s_in_100_Pa_of_N2": {"ωB97M-V": -9.0, "PBE0-D3(BJ)": -8.6, "r²SCAN-D4": -8.3, "ωB97M(2)": -9.6, "CCSD(T)": -10.2}, "in_ωB97M-V": {"at_high_pressure": {"log10_per_s": -9.0, "Arrhenius_energy_kJ_per_mol": 249, "log10_of_the_prefactor_per_s": 13.7}, "log10_of_the_share_of_10_Pa_of_this_reactant_that_this_step_alone_would_split_at_equilibrium": -7.0}}}, {"reaction": "Al(dmap)Cl2 → Al(CH3N(CH2)CH3)Cl2 + CH3CHO", "how": "C moves from C to Al through a ring of 4 atoms, and the bond between that Al and O breaks", "products_less_the_molecule": {"enthalpy_at_298_K_kJ_per_mol": {"ωB97M-V": 272.4, "PBE0-D3(BJ)": 274.3, "r²SCAN-D4": 270.4, "ωB97M(2)": 274.0, "CCSD(T)": 276.7, "ωB97M-V in PySCF": 273.7}, "agreement": "They agree on its sign, and span 6 kJ/mol, or 2% of ωB97M-V's.", "the_same_in_plane_waves": {"rev-vdW-DF2": 255.2, "r²SCAN+rVV10": 275.8, "optB88-vdW": 256.4, "RPBE": 193.7}, "PBE0-D3(BJ)_entropy_at_298_K_and_1_bar_J_per_mol_K": 203}, "saddle": {"notes": "It's the lowest of 16 tries with the learned potential, refined in PBE0-D3(BJ). It was followed downhill to both sides in PBE0-D3(BJ). In ωB97M-V's enthalpy it lies below the separate products.", "over_the_molecule": {"enthalpy_at_298_K_kJ_per_mol": {"ωB97M-V": 260.0, "PBE0-D3(BJ)": 257.7, "r²SCAN-D4": 244.0, "ωB97M(2)": 266.0, "CCSD(T)": 269.9, "ωB97M-V in PySCF": 260.6}, "agreement": "They agree on its sign, and span 26 kJ/mol, or 10% of ωB97M-V's.", "the_same_in_plane_waves": {"rev-vdW-DF2": 238.8, "r²SCAN+rVV10": 247.0, "optB88-vdW": 237.7, "RPBE": 219.0}, "PBE0-D3(BJ)_entropy_at_298_K_and_1_bar_J_per_mol_K": 19}, "in_PBE0-D3(BJ)": {"imaginary_wavenumber_cm⁻¹": 160, "breaking": [{"bond": "C–C", "length_Å": 2.563, "PBE0_order": 0.15}, {"bond": "Al–O", "length_Å": 1.96, "PBE0_order": 0.3}], "forming": [{"bond": "Al–C", "length_Å": 2.024, "PBE0_order": 0.47}], "atoms_Å": "Al 0.000 0.000 0.000; C 1.097 1.562 -3.080; H 0.707 1.580 -4.105; H 2.022 0.989 -3.062; H 1.264 2.597 -2.783; C 0.064 0.934 -2.229; H -0.842 1.526 -2.033; O 0.080 -0.278 -1.938; C 0.766 1.873 0.050; H 1.835 2.014 -0.113; H 0.242 2.813 -0.117; N 0.518 1.359 1.440; C 1.733 1.221 2.229; H 1.501 0.717 3.167; H 2.167 2.207 2.441; H 2.457 0.614 1.690; C -0.490 2.127 2.154; H -0.733 1.626 3.091; H -1.398 2.191 1.558; H -0.120 3.138 2.367; Cl 1.275 -1.621 0.497; Cl -2.113 -0.117 0.265"}}, "forward_rate_at_300_°C": {"log10_per_s_in_100_Pa_of_N2": {"ωB97M-V": -9.7, "PBE0-D3(BJ)": -9.5, "r²SCAN-D4": -8.2, "ωB97M(2)": -10.2, "CCSD(T)": -10.6}, "in_ωB97M-V": {"at_high_pressure": {"log10_per_s": -9.7, "Arrhenius_energy_kJ_per_mol": 264, "log10_of_the_prefactor_per_s": 14.4}, "log10_of_the_share_of_10_Pa_of_this_reactant_that_this_step_alone_would_split_at_equilibrium": -5.1}}}, {"reaction": "Al(dmap)Cl2 → Al(CH3NCH2CH(CH3)O)Cl2 + CH3", "how": "a covalent bond breaks", "products_less_the_molecule": {"enthalpy_at_298_K_kJ_per_mol": {"ωB97M-V": 334.9, "PBE0-D3(BJ)": 316.2, "r²SCAN-D4": 286.1, "ωB97M(2)": 342.3, "CCSD(T)": 336.8, "ωB97M-V in PySCF": 335.3}, "agreement": "They agree on its sign, and span 56 kJ/mol, or 17% of ωB97M-V's.", "the_same_in_plane_waves": {"rev-vdW-DF2": 309.6, "r²SCAN+rVV10": 289.2, "optB88-vdW": 303.0, "RPBE": 252.4}, "PBE0-D3(BJ)_entropy_at_298_K_and_1_bar_J_per_mol_K": 193}, "ceiling_on_the_forward_rate_at_300_°C": {"log10_per_s_in_100_Pa_of_N2": {"ωB97M-V": -10.6, "PBE0-D3(BJ)": -8.9, "r²SCAN-D4": -6.1, "ωB97M(2)": -11.3, "CCSD(T)": -10.8}, "in_ωB97M-V": {"at_high_pressure": {"log10_per_s": -10.6, "Arrhenius_energy_kJ_per_mol": 331, "log10_of_the_prefactor_per_s": 19.6}, "log10_of_the_share_of_10_Pa_of_this_reactant_that_this_step_alone_would_split_at_equilibrium": -8.3}}}, {"reaction": "Al(dmap)Cl2 → Al(CH3)Cl2 + CH3N(CH3)CH2CHO", "how": "C moves from C to Al through a ring of 4 atoms, and the bond between that Al and O breaks", "products_less_the_molecule": {"enthalpy_at_298_K_kJ_per_mol": {"ωB97M-V": 299.3, "PBE0-D3(BJ)": 300.9, "r²SCAN-D4": 299.7, "ωB97M(2)": 301.8, "CCSD(T)": 306.8, "ωB97M-V in PySCF": 300.6}, "agreement": "They agree on its sign, and span 7 kJ/mol, or 3% of ωB97M-V's.", "the_same_in_plane_waves": {"rev-vdW-DF2": 278.4, "r²SCAN+rVV10": 305.9, "optB88-vdW": 282.1, "RPBE": 205.0}, "PBE0-D3(BJ)_entropy_at_298_K_and_1_bar_J_per_mol_K": 232}, "saddle": {"notes": "It's the lowest of 16 tries with the learned potential, refined in PBE0-D3(BJ). Only the potential's own saddle, which lies close by, was followed downhill to both sides. In ωB97M-V's enthalpy it lies below the separate products.", "over_the_molecule": {"enthalpy_at_298_K_kJ_per_mol": {"ωB97M-V": 284.1, "PBE0-D3(BJ)": 279.9, "r²SCAN-D4": 268.1, "ωB97M(2)": 291.5, "CCSD(T)": 295.3, "ωB97M-V in PySCF": 284.5}, "agreement": "They agree on its sign, and span 27 kJ/mol, or 10% of ωB97M-V's.", "the_same_in_plane_waves": {"rev-vdW-DF2": 260.2, "r²SCAN+rVV10": 269.0, "optB88-vdW": 261.4, "RPBE": 259.0}, "PBE0-D3(BJ)_entropy_at_298_K_and_1_bar_J_per_mol_K": -1}, "in_PBE0-D3(BJ)": {"imaginary_wavenumber_cm⁻¹": 318, "breaking": [{"bond": "C–C", "length_Å": 2.292, "PBE0_order": 0.29}, {"bond": "Al–O", "length_Å": 1.921, "PBE0_order": 0.35}], "forming": [{"bond": "Al–C", "length_Å": 2.078, "PBE0_order": 0.47}], "atoms_Å": "Al 0.000 0.000 0.000; C 1.483 0.551 -1.348; H 1.155 0.489 -2.383; H 1.922 -0.439 -1.127; H 2.298 1.263 -1.248; C -0.059 2.152 -0.791; H 0.001 2.617 -1.780; O -1.095 1.510 -0.459; C 0.780 2.682 0.335; H 1.786 2.939 0.015; H 0.297 3.596 0.705; N 0.779 1.627 1.346; C 2.113 1.389 1.893; H 2.063 0.543 2.575; H 2.481 2.271 2.429; H 2.803 1.140 1.089; C -0.167 1.896 2.433; H -0.213 1.020 3.077; H -1.157 2.083 2.020; H 0.150 2.765 3.021; Cl 0.323 -1.353 1.650; Cl -1.091 -1.288 -1.341"}}, "forward_rate_at_300_°C": {"log10_per_s_in_100_Pa_of_N2": {"ωB97M-V": -12.7, "PBE0-D3(BJ)": -12.4, "r²SCAN-D4": -11.3, "ωB97M(2)": -13.4, "CCSD(T)": -13.8}, "in_ωB97M-V": {"at_high_pressure": {"log10_per_s": -12.7, "Arrhenius_energy_kJ_per_mol": 291, "log10_of_the_prefactor_per_s": 13.7}, "log10_of_the_share_of_10_Pa_of_this_reactant_that_this_step_alone_would_split_at_equilibrium": -5.6}}}, {"reaction": "Al(dmap)Cl2 → Al(dmap)Cl + Cl", "how": "a ligand leaves the metal", "products_less_the_molecule": {"enthalpy_at_298_K_kJ_per_mol": {"ωB97M-V": 539.2, "PBE0-D3(BJ)": 513.7, "r²SCAN-D4": 516.7, "ωB97M(2)": 525.5, "CCSD(T)": 522.2, "ωB97M-V in PySCF": 539.3}, "agreement": "They agree on its sign, and span 26 kJ/mol, or 5% of ωB97M-V's.", "the_same_in_plane_waves": {"rev-vdW-DF2": 502.9, "r²SCAN+rVV10": 517.2, "optB88-vdW": 502.4, "RPBE": 475.4}, "spin–orbit_shift_within_those_kJ_per_mol (only degenerate radicals' and atoms' first-order lowering)": -3.7, "PBE0-D3(BJ)_entropy_at_298_K_and_1_bar_J_per_mol_K": 139}, "ceiling_on_the_forward_rate_at_300_°C": {"log10_per_s_in_100_Pa_of_N2": {"ωB97M-V": -31.9, "PBE0-D3(BJ)": -29.6, "r²SCAN-D4": -29.9, "ωB97M(2)": -30.7, "CCSD(T)": -30.4}, "in_ωB97M-V": {"at_high_pressure": {"log10_per_s": -31.9, "Arrhenius_energy_kJ_per_mol": 538, "log10_of_the_prefactor_per_s": 17.1}, "log10_of_the_share_of_10_Pa_of_this_reactant_that_this_step_alone_would_split_at_equilibrium": -18.9}}}, {"reaction": "Al(dmap)Cl2 → AlCl2 + dmap", "how": "a ligand leaves the metal", "products_less_the_molecule": {"enthalpy_at_298_K_kJ_per_mol": {"ωB97M-V": 607.8, "PBE0-D3(BJ)": 566.9, "r²SCAN-D4": 551.4, "ωB97M(2)": 607.6, "CCSD(T)": 618.1, "ωB97M-V in PySCF": 608.2}, "agreement": "They agree on its sign, and span 67 kJ/mol, or 11% of ωB97M-V's.", "the_same_in_plane_waves": {"rev-vdW-DF2": 521.4, "r²SCAN+rVV10": 555.7, "optB88-vdW": 527.1, "RPBE": 462.2}, "PBE0-D3(BJ)_entropy_at_298_K_and_1_bar_J_per_mol_K": 216}, "ceiling_on_the_forward_rate_at_300_°C": {"log10_per_s_in_100_Pa_of_N2": {"ωB97M-V": -34.4, "PBE0-D3(BJ)": -30.6, "r²SCAN-D4": -29.2, "ωB97M(2)": -34.3, "CCSD(T)": -35.3}, "in_ωB97M-V": {"at_high_pressure": {"log10_per_s": -34.4, "Arrhenius_energy_kJ_per_mol": 606, "log10_of_the_prefactor_per_s": 20.9}, "log10_of_the_share_of_10_Pa_of_this_reactant_that_this_step_alone_would_split_at_equilibrium": -20.0}}}], "these_channels_together": {"conditions": "10 Pa of the vapour in 100 Pa of N2. In ωB97M-V at 300 °C the fastest is Al(dmap)Cl2 → AlHCl2 + CH3N(CH3)CH2C(CH3)O, which has the rate of its saddle. It's for single molecules, with no oligomer counted.", "fastest_of_them_at_300_°C": {"ωB97M-V": "Al(dmap)Cl2 → AlHCl2 + CH3N(CH3)CH2C(CH3)O", "PBE0-D3(BJ)": "Al(dmap)Cl2 → AlHCl2 + CH3N(CH3)CH2C(CH3)O", "r²SCAN-D4": "Al(dmap)Cl2 → Al(CH3NCH2CH(CH3)O)Cl2 + CH3", "ωB97M(2)": "Al(dmap)Cl2 → AlHCl2 + CH3N(CH3)CH2C(CH3)O", "CCSD(T)": "Al(dmap)Cl2 → AlHCl2 + CH3N(CH3)CH2C(CH3)O"}, "log10_of_the_forward_rate_per_s": {"100 °C": {"ωB97M-V": -22.5, "PBE0-D3(BJ)": -22.2, "r²SCAN-D4": -19.8, "ωB97M(2)": -23.2, "CCSD(T)": -23.8}, "200 °C": {"ωB97M-V": -14.2, "PBE0-D3(BJ)": -14.1, "r²SCAN-D4": -11.6, "ωB97M(2)": -14.4, "CCSD(T)": -15.1}, "300 °C": {"ωB97M-V": -8.9, "PBE0-D3(BJ)": -8.4, "r²SCAN-D4": -6.1, "ωB97M(2)": -9.5, "CCSD(T)": -10.0}, "400 °C": {"ωB97M-V": -5.4, "PBE0-D3(BJ)": -4.5, "r²SCAN-D4": -2.3, "ωB97M(2)": -5.9, "CCSD(T)": -6.0}}, "spread_across_methods_in_powers_of_ten": {"100 °C": 4.0, "200 °C": 3.5, "300 °C": 3.8, "400 °C": 3.7}, "°C_at_which_the_forward_rate_reaches_0.01_per_s": {"ωB97M-V": 520, "PBE0-D3(BJ)": 480, "r²SCAN-D4": 410, "ωB97M(2)": 540, "CCSD(T)": 530}, "°C_at_which_Al(dmap)Cl2 → AlHCl2 + CH3N(CH3)CH2C(CH3)O_alone_would_split_1%_of_10_Pa_of_its_reactant_at_equilibrium": {"ωB97M-V": 600, "PBE0-D3(BJ)": 605, "r²SCAN-D4": 605, "ωB97M(2)": 605, "CCSD(T)": 620}}, "species": [{"species": "Al(dmap)Cl2", "spin_in_ωB97M-V": "singlet", "in_PBE0-D3(BJ)": {"ligands": [{"ligand": "dmap", "count": 1, "distances_Å": {"Al–N": [2.014], "Al–O": [1.725]}, "summed_bond_order": 1.05, "intrinsic_charge_e": -0.27}, {"ligand": "Cl", "count": 2, "distances_Å": {"Al–Cl": [2.121]}, "summed_bond_order": 0.84, "intrinsic_charge_e": -0.42}], "centre's_charge_e": {"intrinsic": 1.1, "Bader": 2.47}, "dipole_moment_D": 6.64, "highest_filled_level_eV": -7.7, "orbital_gap_eV": 7.18, "zero_point_energy_kJ_per_mol": 467.2, "entropy_at_298_K_J_per_mol_K": 458, "atoms_Å": "Al 0.000 0.000 0.000; C 1.015 2.211 -2.951; H 0.340 2.028 -3.786; H 1.828 1.484 -3.003; H 1.432 3.216 -3.056; C 0.265 2.059 -1.645; H -0.554 2.795 -1.632; O -0.274 0.776 -1.516; C 1.194 2.333 -0.457; H 2.143 1.817 -0.621; H 1.395 3.401 -0.319; N 0.602 1.759 0.774; C 1.589 1.693 1.858; H 1.135 1.217 2.727; H 1.921 2.699 2.131; H 2.440 1.096 1.537; C -0.563 2.547 1.210; H -0.992 2.091 2.099; H -1.321 2.554 0.429; H -0.256 3.574 1.431; Cl 1.688 -1.279 0.126; Cl -1.668 -0.674 1.106"}}, {"species": "Al(dmap)Cl", "spin_in_ωB97M-V": "doublet", "in_PBE0-D3(BJ)": {"ligands": [{"ligand": "dmap", "count": 1, "distances_Å": {"Al–N": [2.069], "Al–O": [1.741]}, "summed_bond_order": 1.09, "intrinsic_charge_e": -0.29}, {"ligand": "Cl", "count": 1, "distances_Å": {"Al–Cl": [2.16]}, "summed_bond_order": 0.85, "intrinsic_charge_e": -0.44}], "centre's_charge_e": {"intrinsic": 0.73, "Bader": 1.71}, "atoms_Å": "Al 0.000 0.000 0.000; C 1.144 2.242 -2.925; H 0.479 2.076 -3.771; H 1.940 1.496 -2.965; H 1.586 3.237 -3.021; C 0.369 2.104 -1.631; H -0.431 2.862 -1.631; O -0.200 0.834 -1.515; C 1.284 2.353 -0.429; H 2.224 1.816 -0.580; H 1.506 3.417 -0.289; N 0.665 1.793 0.790; C 1.632 1.712 1.887; H 1.161 1.240 2.749; H 1.976 2.712 2.170; H 2.478 1.103 1.578; C -0.498 2.589 1.203; H -0.943 2.141 2.090; H -1.243 2.601 0.410; H -0.194 3.616 1.430; Cl 1.771 -1.228 0.147"}}, {"species": "Cl", "spin_in_ωB97M-V": "doublet"}, {"species": "AlCl2", "spin_in_ωB97M-V": "doublet", "in_PBE0-D3(BJ)": {"ligands": [{"ligand": "Cl", "count": 2, "distances_Å": {"Al–Cl": [2.101]}, "summed_bond_order": 1.0, "intrinsic_charge_e": -0.36}], "centre's_charge_e": {"intrinsic": 0.72, "Bader": 1.63}, "atoms_Å": "Al 0.000 0.000 0.000; Cl 0.982 0.994 1.569; Cl 0.280 -2.070 -0.223"}}, {"species": "dmap", "spin_in_ωB97M-V": "doublet", "in_PBE0-D3(BJ)": {"bond_lengths_Å": {"C–H": [1.09, 1.1, 1.11], "C–C": [1.53, 1.64], "C–O": [1.32], "C–N": [1.4, 1.44]}, "atoms_Å": "C 0.000 0.000 0.000; H -0.918 -0.190 -0.556; H -0.071 -0.515 0.960; H 0.838 -0.411 -0.568; C 0.158 1.503 0.215; H 0.335 2.015 -0.752; O -0.798 2.058 0.932; C 1.579 1.681 1.003; H 1.490 1.083 1.910; H 2.307 1.230 0.324; N 1.940 2.998 1.321; C 1.183 3.570 2.401; H 1.536 4.580 2.611; H 0.110 3.595 2.144; H 1.299 2.962 3.299; C 2.140 3.880 0.199; H 1.192 4.170 -0.277; H 2.645 4.788 0.532; H 2.767 3.392 -0.548"}}, {"species": "Al(CH3NCH2CH(CH3)O)Cl2", "spin_in_ωB97M-V": "doublet", "in_PBE0-D3(BJ)": {"ligands": [{"ligand": "CH3NCH2CH(CH3)O", "count": 1, "distances_Å": {"Al–N": [1.959], "Al–O": [1.732]}, "summed_bond_order": 1.07, "intrinsic_charge_e": -0.28}, {"ligand": "Cl", "count": 2, "distances_Å": {"Al–Cl": [2.117]}, "summed_bond_order": 0.84, "intrinsic_charge_e": -0.42}], "centre's_charge_e": {"intrinsic": 1.1, "Bader": 2.47}, "atoms_Å": "Al 0.000 0.000 0.000; C -1.000 -2.664 1.230; H -0.696 -3.063 2.205; H -2.046 -2.958 1.077; H -0.388 -3.100 0.444; N -0.897 -1.246 1.217; C -1.550 -0.495 2.238; H -0.856 -0.449 3.094; H -2.467 -0.984 2.584; C -1.756 0.946 1.721; H -2.667 0.938 1.101; C -1.949 1.915 2.864; H -1.050 1.948 3.483; H -2.129 2.915 2.471; H -2.801 1.631 3.487; O -0.652 1.295 0.948; Cl -0.891 -0.397 -1.879; Cl 2.076 -0.350 0.099"}}, {"species": "CH3", "spin_in_ωB97M-V": "doublet", "in_PBE0-D3(BJ)": {"bond_lengths_Å": {"C–H": [1.08]}, "atoms_Å": "C 0.000 0.000 0.000; H 0.208 0.568 0.894; H -0.318 -1.029 0.076; H 0.110 0.460 -0.970"}}, {"species": "Al(CH3N(CH2)CH3)Cl2", "spin_in_ωB97M-V": "singlet", "in_PBE0-D3(BJ)": {"ligands": [{"ligand": "CH3N(CH2)CH3", "count": 1, "distances_Å": {"Al–C": [1.92], "Al–N": [1.972]}, "summed_bond_order": 1.08, "intrinsic_charge_e": -0.23}, {"ligand": "Cl", "count": 2, "distances_Å": {"Al–Cl": [2.104]}, "summed_bond_order": 0.9, "intrinsic_charge_e": -0.39}], "centre's_charge_e": {"intrinsic": 1.01, "Bader": 2.4}, "atoms_Å": "Al 0.000 0.000 0.000; C 0.315 -1.464 1.202; H -0.057 -2.468 1.019; H 1.139 -1.479 1.910; N -0.811 -0.558 1.709; C -0.492 0.110 2.962; H -0.425 -0.617 3.778; H 0.461 0.631 2.869; H -1.264 0.844 3.193; C -2.105 -1.224 1.759; H -2.104 -2.006 2.526; H -2.326 -1.672 0.791; H -2.883 -0.495 1.986; Cl -1.307 -0.199 -1.637; Cl 1.101 1.787 0.157"}}, {"species": "CH3CHO", "spin_in_ωB97M-V": "singlet", "in_PBE0-D3(BJ)": {"bond_lengths_Å": {"C–H": [1.09, 1.11], "C–C": [1.49], "C–O": [1.2]}, "atoms_Å": "C 0.000 0.000 0.000; H 0.136 1.085 -0.033; H -0.879 -0.221 -0.612; H -0.163 -0.328 1.025; C 1.198 -0.668 -0.592; H 1.428 -0.382 -1.640; O 1.891 -1.462 -0.018"}}, {"species": "Al(CH3)Cl2", "spin_in_ωB97M-V": "singlet", "in_PBE0-D3(BJ)": {"ligands": [{"ligand": "CH3", "count": 1, "distances_Å": {"Al–C": [1.927]}, "summed_bond_order": 0.84, "intrinsic_charge_e": -0.35}, {"ligand": "Cl", "count": 2, "distances_Å": {"Al–Cl": [2.09]}, "summed_bond_order": 0.95, "intrinsic_charge_e": -0.37}], "centre's_charge_e": {"intrinsic": 1.09, "Bader": 2.35}, "atoms_Å": "Al 0.000 0.000 0.000; C -1.250 -0.469 1.389; H -1.910 -1.269 1.043; H -1.883 0.382 1.645; H -0.740 -0.816 2.289; Cl -0.608 1.071 -1.688; Cl 2.016 -0.542 0.087"}}, {"species": "CH3N(CH3)CH2CHO", "spin_in_ωB97M-V": "singlet", "in_PBE0-D3(BJ)": {"bond_lengths_Å": {"C–H": [1.09, 1.1, 1.11], "C–N": [1.44, 1.45], "C–C": [1.51], "C–O": [1.2]}, "atoms_Å": "C 0.000 0.000 0.000; H -0.570 0.509 -0.779; H 0.089 0.676 0.852; H -0.573 -0.885 0.326; N 1.316 -0.335 -0.492; C 2.127 -0.944 0.539; H 3.131 -1.146 0.161; H 1.703 -1.896 0.901; H 2.218 -0.264 1.387; C 1.262 -1.161 -1.670; H 0.941 -2.199 -1.480; H 0.542 -0.728 -2.375; C 2.583 -1.182 -2.395; H 3.188 -0.260 -2.260; O 2.961 -2.086 -3.087"}}, {"species": "AlHCl2", "spin_in_ωB97M-V": "singlet", "in_PBE0-D3(BJ)": {"ligands": [{"ligand": "Cl", "count": 2, "distances_Å": {"Al–Cl": [2.081]}, "summed_bond_order": 0.97, "intrinsic_charge_e": -0.36}, {"ligand": "H", "count": 1, "distances_Å": {"Al–H": [1.561]}, "summed_bond_order": 0.88, "intrinsic_charge_e": -0.23}], "centre's_charge_e": {"intrinsic": 0.96, "Bader": 2.33}, "atoms_Å": "Al 0.000 0.000 0.000; Cl 1.600 0.679 -1.145; Cl 0.069 -1.948 0.728; H -1.218 0.928 0.305"}}, {"species": "CH3N(CH3)CH2C(CH3)O", "spin_in_ωB97M-V": "singlet", "in_PBE0-D3(BJ)": {"bond_lengths_Å": {"C–H": [1.09, 1.1], "C–C": [1.5, 1.52], "C–O": [1.21], "C–N": [1.44, 1.45]}, "atoms_Å": "C 0.000 0.000 0.000; H 0.168 -0.754 0.771; H -0.017 0.995 0.439; H -0.969 -0.239 -0.445; C 1.076 -0.076 -1.044; O 1.817 0.845 -1.279; C 1.160 -1.358 -1.855; H 2.129 -1.361 -2.379; H 0.379 -1.277 -2.620; N 0.920 -2.551 -1.080; C 0.623 -3.688 -1.920; H 0.402 -4.557 -1.297; H 1.458 -3.955 -2.590; H -0.254 -3.479 -2.534; C 2.031 -2.830 -0.197; H 1.795 -3.689 0.434; H 2.225 -1.975 0.453; H 2.961 -3.050 -0.748"}}], "relaxed_again_in_plane_waves": {"method": "From the same search, relaxed in rev-vdW-DF2 with the spin held, and with vibrations by finite differences. Its entropy is harmonic, at 1 bar, with softer modes raised to 50 cm⁻¹.", "species": [{"species": "Al(dmap)Cl2", "in_rev-vdW-DF2": {"spin": "singlet", "entropy_at_298_K_J_per_mol_K": 464, "wavenumbers_cm⁻¹_(imaginary_as_negative)": "43 91 128 137 147 175 207 231 245 253 281 288 325 373 398 460 480 498 539 551 732 819 845 911 933 972 1006 1068 1086 1087 1115 1165 1175 1229 1259 1297 1323 1345 1357 1396 1416 1430 1434 1437 1447 1449 1457 1459 2846 2925 2936 2940 2943 2986 3011 3020 3033 3033 3058 3064"}}]}, "run_times": ["search over shapes, conformers and spins, with the learned potential OrbMol-v2, 12 runs (3 to 22 atoms): 11 to 117 s each on 4 vCPUs (AMD EPYC, Intel Xeon).", "rev-vdW-DF2 relaxations and vibrations in plane waves, in our DFT code (22 atoms): 1,975 s on 8 vCPUs (AMD EPYC).", "single points in four functionals in plane waves, in our DFT code, 16 runs (1 to 22 atoms): 56 to 276 s each on 8 vCPUs (AMD EPYC).", "PBE0-D3(BJ) relaxations and vibrations, in our DFT code, 6 runs (15 to 22 atoms): 90 to 420 s each on 8 vCPUs (AMD EPYC).", "single points in four functionals, with PBE0's charges and bond orders, in our DFT code, 9 runs (15 to 22 atoms): 47 to 174 s each on 8 vCPUs (AMD EPYC).", "survey of the ways to fall apart, with the learned potential OrbMol-v2 (22 atoms): 117 s on 4 vCPUs (Intel Xeon).", "CCSD(T) in a triple-zeta basis, and MP2 in a quadruple-zeta one, in our DFT code, 6 runs (18 to 22 atoms): 363 to 1,614 s each on 32 vCPUs (AMD EPYC).", "CCSD(T) in a triple-zeta basis, and MP2 in a quadruple-zeta one, in our DFT code (21 atoms): 43 s on one H200.", "PBE0-D3(BJ) relaxations and vibrations, in our DFT code, 7 runs (1 to 15 atoms): 5 to 84 s each on 4 vCPUs (AMD EPYC).", "single points in four functionals, with PBE0's charges and bond orders, in our DFT code, 7 runs (1 to 15 atoms): 4 to 55 s each on 4 vCPUs (AMD EPYC).", "CCSD(T) in a triple-zeta basis, and MP2 in a quadruple-zeta one, in our DFT code, 5 runs (1 to 7 atoms): 3 to 10 s each on 4 vCPUs (AMD EPYC).", "CCSD(T) in a triple-zeta basis, and MP2 in a quadruple-zeta one, in our DFT code, in which at least one calculation stopped for want of memory, 2 runs (18 to 19 atoms): 86 to 213 s each on 16 vCPUs (AMD EPYC).", "search for a saddle point, with the learned potential OrbMol-v2, 5 runs (22 atoms): 251 to 360 s each on 4 vCPUs (AMD EPYC).", "CCSD(T) in a triple-zeta basis, and MP2 in a quadruple-zeta one, in our DFT code, 3 runs (15 to 18 atoms): 42 to 119 s each on 16 vCPUs (AMD EPYC).", "PBE0-D3(BJ) saddle search and vibrations, in our DFT code, 3 runs (22 atoms): 185 to 627 s each on 8 vCPUs (AMD EPYC).", "single points in four functionals in plane waves, in our DFT code, in which at least one calculation stopped for want of memory (22 atoms): 102 s on 8 vCPUs (AMD EPYC).", "single points in four functionals in plane waves, in our DFT code (22 atoms): 129 s on 16 vCPUs (AMD EPYC).", "CCSD(T) in a triple-zeta basis, and MP2 in a quadruple-zeta one, in our DFT code (7 atoms): 12 s on 8 vCPUs (AMD EPYC)."]}